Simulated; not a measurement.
{"formula": "Y3MgSc3S8", "space_group": "R-3m", "property": "orbital make-up of the electronic states", "method": {"name": "r²SCAN, with Löwdin's projections of the states", "program": "our DFT code", "known_error": "In our tests on 61 crystals, our DFT code and VASP agreed within 0.05 eV on a centre and 1 point on a share nine times in ten, but another choice of orbitals often changes a share by 10 to 60% of itself, and typically moves a centre by 0.1 eV, or by 0.3 for an early metal's d and 0.7 for a metal's p."}, "notes": ["Our DFT code projects the states on free atoms' orbitals, made orthogonal by Löwdin's method, and our own script averages over energy, so counts and shares are approximate.", "A shell's centre is the mean energy of the middle 80% of its filled states, over all its element's atoms, and its marks are the means around their 10% and 90% points. Its count includes its share of the bonds, so a formally empty shell has one too.", "Energies are from the Fermi level, and states are counted down to −17 eV. A shell may have gaps between its marks, so its centre is a mean and needn't be a level. Weight in a distant band can pull a mark far out, and the centre too.", "Densities of states are of both spins, and are converged to about 5%, except beside narrow peaks and in dips. Those at the Fermi level are averaged over about 0.1 eV, so beside a steep edge they take in its tail.", "The rest of the states lies in shells that aren't named, such as most elements' outer s, or in no orbital, as between the atoms. Most metals' empty p shells aren't projected on, so their neighbours' counts and shares take in part of that weight.", "The d shells of Y and Sc are wide enough to take in part of the neighbours' states, so their weight in the filled states and at the Fermi level can be too high."], "values": {"filled_shells": {"Y 4d": {"electrons_per_atom": 2.1, "centre_eV": null, "lower_mark_eV": null, "upper_mark_eV": -0.5}, "Sc 3d": {"electrons_per_atom": 1.8, "centre_eV": null, "lower_mark_eV": null, "upper_mark_eV": -0.3}, "S 3p": {"electrons_per_atom": 4.8, "centre_eV": -4.93, "lower_mark_eV": -6.4, "upper_mark_eV": -3.4}}, "states_at_the_fermi_level_per_eV_per_atom": 0.29, "mean_states_per_eV_per_atom_in_ranges_from_the_fermi_level": {"−1.5 to 0 eV": 0.18, "−0.3 to 0 eV": 0.23, "0 to 0.3 eV": 0.23, "0 to 1.5 eV": 0.65}, "shares_at_the_fermi_level_percent": {"Sc 3d": 52, "Y 4d": 31, "S 3p": 9, "the rest": 8}, "states_at_the_fermi_level_per_eV_per_atom_of_its_element": {"Y 4d": 0.45, "Sc 3d": 0.75, "S 3p": 0.049}}, "structure": {"cell": {"a": 7.533, "c": 18.668}, "sites": [["Y", "9d", 0.5, 0, 0.5], ["Mg", "3a", 0, 0, 0], ["Sc", "9e", 0.5, 0, 0], ["S", "6c", 0, 0, 0.2552], ["S", "18h", 0.1661, 0.8339, 0.0779]], "relaxed_in": "r²SCAN", "starting_structure": "a calculated one from the Alexandria database"}, "ground_state": {"method": "r²SCAN", "program": "our DFT code", "energy_above_hull_meV_per_atom": 17, "magnetic_order": "none"}, "notes_on_the_results": {"notes": ["Part of Y 4d lies far down, among the s bands, which pull its lower mark down to −12.7 eV, and can pull its centre too, which comes out at −4.85 eV, so neither is given as a value.", "Part of Sc 3d lies far down, among the s bands, which pull its lower mark down to −9.8 eV, and can pull its centre too, which comes out at −3.78 eV, so neither is given as a value.", "Within 1.5 eV of the Fermi level the density of states, per eV and atom and averaged over about 0.1 eV, is highest (1.14) at +1.25 eV. Within 1.5 eV of the Fermi level it is lowest (0.023) at the lower end of that range."]}, "run_times": {"this_property": ["Our DFT code, r²SCAN single point with density of states (15 atoms, 6×6×6 k-mesh, 11×11×11 k-mesh for the density of states): 23 s on 16 vCPUs (AMD EPYC)."]}}